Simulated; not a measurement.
{"property": "core-level binding energies and their shifts (XPS)", "surface": "hydroxylated MgO(111), with 13.1 bridging OH per nm²", "species": "MoO2Cl2 (dichlorodioxomolybdenum), adsorbed whole. Its Mo is bonded to 1 O of the surface. It accepts 4 hydrogen bonds. Within the slab 1 Mg–O bond opened.", "structure_from": "r²SCAN+rVV10 in our DFT code relaxed it, after a search with a learned potential. It's the lowest structure found in which the adsorbate stays whole, and its reactions, which may lead lower, weren't searched for. In that functional it lies at -1.26 eV from the clean slab and the free adsorbate.", "series": ["Core levels after adsorption of MoO2Cl2 on hydroxylated crystalline oxides, changing the oxide"], "slab": "The slab was cut from the bulk crystal, with 3 layers of Mg, of which the lowest is held. Both its outer planes are of OH. Here its cell has 24 H, 50 O, 36 Mg, Mo and 2 Cl in all, on 0.91 nm², which makes 1.09 of the added species per nm².", "definition": "A binding energy is the energy that takes one electron out of that atom's core shell, with the other electrons relaxed and the nuclei held, as in the main line of an X-ray photoelectron spectrum (XPS). It counts from the clean face's vacuum level, with the substrate's own lines held where they are on the clean face, as spectra are aligned in practice. A measured spectrum counts from the sample's Fermi level, and so lies several eV lower, so it's the distances between the lines here, the substrate's included, that compare with one. A shift is this line less the other, so that a positive one is a higher binding energy. Its initial-state part is the change in the depth of the shell's Kohn–Sham level without a hole, and its final-state part is the rest, which is negative where the hole is better screened. Satellites, multiplets and vibrations are left out.", "method": "Plane-wave PAW DFT in VASP 6.6.1, in r²SCAN, HSE06 and PBEsol, all on that one structure, with a cutoff of 450 eV, real-space projectors, Gaussian smearing of 0.05 eV, the Γ point, and the Coulomb kernel cut off across the vacuum. The PAW files are H, O, Mg_GW, Mo_sv and Cl_GW. Each energy is the difference of two self-consistent total energies, with and without the hole (ΔSCF). The hole is spherical and has no spin, and the rest of the core is frozen. The runs have no spin. The electron leaves the slab. Our own classical correction turns the thin slab, with a hole in every cell, into a thick solid with one hole. It treats the hole as a charge in a layered dielectric (after Komsa and Pasquarello, Phys. Rev. Lett. 110, 095505, 2013), whose permittivity is the slab's own answer to a field in r²SCAN. With a hole the bands' fillings are held, with few or no empty bands, so VASP's warnings of too few bands and of their order are expected. The energy is minimised until a step gains under 3 meV, or for at most 16 steps (twice, if those still gain over 30), in PBEsol from the ground state's orbitals, and then in each other functional from the last one's. That aims at the state which grows out of the ground state, though where the hole pulls an empty level down, electrons can drift into it. Charges are Bader's, from critic2, and count the hole's own. They're only a rough guide to a shift, since a hole makes its atom's basin swell, and the border between two atoms of one element moves easily. So a species' gain of Bader electrons overstates what the hole draws from the slab, most of all where its atom is bonded to the surface. A bond here is a distance within about 0.4 Å of the sum of two covalent radii.", "scale": "", "known_errors": "Our lab check was on OH, water and small molecules on oxides, half of them on TiO₂. r²SCAN missed 14 measured shifts between two lines of one element in one sample by 0.30 eV on average, or 11% of their mean size (HSE06 by 0.31 eV and PBEsol by 0.29 eV), and by 1.1 at most, and had the right sign in 14 of the 14 of 0.2 eV or more. It missed 4 distances between lines of unlike elements by 0.34 eV on average, or 0.16% (HSE06 by 0.26 eV and PBEsol by 0.53 eV), and by 0.5 at most. That met our own marks. It had no case like this one, with such a species on this sort of substrate, so these values' errors may be larger. A transition metal's own line in a compound is less sure: r²SCAN missed 6 measured shifts of Ti, Cr, Fe and Co between gases by 0.45 eV on average, or 18% (HSE06 by 0.30 eV). The scale of Mo and Mg is set in a metallic crystal, and carries over to other materials less well. On such scales r²SCAN's binding energies of gases were off from measurements by -0.1 to +0.1 eV for Sn, -1.2 to -0.3 eV for Ti, -1.1 to -0.3 eV for Cr, +0.3 to +0.4 eV for Fe and +0.2 to +0.9 eV for Co (at most 0.3%), and no other element was tested. A distance between such a line and another element's has that error too, and shifts between like compounds should be surer. On the molecules by which we chose the PAW files, r²SCAN's shifts differed on average from those of all-electron PySCF, whose whole core relaxes, by 0.17 eV for Mo (3%; 4 molecules; 0.04 eV in the final-state part alone), 0.09 eV for Cl (3%; 7 molecules; 0.03 eV in the final-state part alone), 0.03 eV for O (2%; 8 molecules; 0.05 eV in the final-state part alone) and 0.29 eV for Mg (12%; 4 molecules; 0.07 eV in the final-state part alone). In tests on a few insulators and semiconductors, a line moved by 0.03 eV on average and 0.16 at most with the holes twice as far apart, at the same coverage (21 holes, in PBEsol); by 0.03 eV on average and 0.10 at most with a thicker slab (9 holes, in PBEsol); by 0.01 eV on average and 0.08 at most with a finer k-mesh (15 holes, in PBEsol); by 0.03 eV on average and 0.13 at most with a cutoff of 600 eV and exact projectors (9 holes, in r²SCAN). Between our thin slabs of one compound, the distance of the substrate's own lines from each other varies by up to about 0.4 eV (0.7 in SrTiO₃). No shift of a surface species from a free molecule was checked against measurements, and such a one also has the error of the face's vacuum level. The lines are for this coverage, and include the field of the species in the other cells. In three PBEsol tests outside metals, a quarter of the coverage moved a line by 0.14 to 0.37 eV, or 14 to 27% of the species' change to the vacuum level. A line also depends on its structure: bonds 0.02 Å shorter moved one molecule's Hf 4f by 0.22 eV.", "substrate": {"about": "Its own lines are of a hole on one atom near the clean slab's middle, which is only 3 Å under its outermost atoms, moved by their initial-state shifts to the mean of that element's atoms there.", "binding_energy_eV": {"Mg 2p3/2": {"r²SCAN": 51.51, "HSE06": 51.55, "PBEsol": 51.35}, "O 1s": {"r²SCAN": 532.23, "HSE06": 532.09, "PBEsol": 532.36}}, "electronic_permittivity_in_the_slab's_middle_in_r²SCAN": 2.9, "change_of_the_vacuum_level_from_the_clean_face's_in_r²SCAN_eV": 2.67}, "lines": [{"line": "Mo 3d5/2", "atom": "Mo1", "which_is": "Mo in MoO2Cl2, bonded to 2 O and 2 Cl, and to O of the surface", "atoms_like_it_with_itself": 1, "bond_lengths_ang": {"O": [1.7, 1.7], "Cl": [2.31, 2.42], "surface O": [2.09]}, "height_over_the_clean_face's_outermost_heavy_atom_ang": 2.6, "rerun": "So r²SCAN and HSE06 were run again from r²SCAN's own ground state, which stops sooner, with less of that transfer, and those are the values here. Where a transfer is real, the first value may be the better one. PBEsol's correction for the images takes the new dipole too. At first r²SCAN gave 235.02 eV.", "doubt": "Its energy was slow to settle, probably as electrons drifted into a level that the hole pulls down. So every functional's value may include some or all of that transfer, and a measured line may be split, or lie higher. The functionals differ by over 1 eV, which is far more than usual.", "binding_energy_eV": {"r²SCAN": 235.19, "HSE06": 236.07, "PBEsol": 234.65}, "shifts": [{"from": "free MoO2Cl2's Mo bonded to 2 O and 2 Cl", "eV": {"r²SCAN": -4.42, "HSE06": -4.2, "PBEsol": -4.5}, "initial-state_part_in_r²SCAN_eV": -2.43, "final-state_part_in_r²SCAN_eV": -1.99}], "in_r²SCAN": {"bader_charge_without_and_with_the_hole_e": [2.54, 2.18], "species'_gain_of_bader_electrons_with_the_hole": 0.55, "correction_for_the_hole's_images_already_included_eV": 3.32}}, {"line": "Cl 2p3/2", "atom": "Cl2", "which_is": "Cl in MoO2Cl2, bonded to Mo", "atoms_like_it_with_itself": 2, "bond_lengths_ang": {"Mo": [2.31]}, "height_over_the_clean_face's_outermost_heavy_atom_ang": 4.9, "rerun": "So r²SCAN and HSE06 were run again from r²SCAN's own ground state, which stops sooner, with less of that transfer, and those are the values here. Where a transfer is real, the first value may be the better one. PBEsol's correction for the images takes the new dipole too. At first r²SCAN gave 201.58 eV.", "doubt": "Its energy was slow to settle, probably as electrons drifted into a level that the hole pulls down. So every functional's value may include some or all of that transfer, and a measured line may be split, or lie higher. ", "binding_energy_eV": {"r²SCAN": 201.74, "HSE06": 201.79, "PBEsol": 201.77}, "shifts": [{"from": "free MoO2Cl2's Cl bonded to Mo", "eV": {"r²SCAN": -4.8, "HSE06": -4.8, "PBEsol": -4.79}, "initial-state_part_in_r²SCAN_eV": -3.66, "final-state_part_in_r²SCAN_eV": -1.14}], "in_r²SCAN": {"bader_charge_without_and_with_the_hole_e": [-0.5, 0.12], "species'_gain_of_bader_electrons_with_the_hole": 0.25, "range_of_the_like_atoms'_initial-state_shifts_from_this_one_eV": [0.0, 0.19], "correction_for_the_hole's_images_already_included_eV": 3.73}}, {"line": "O 1s", "atom": "O3", "which_is": "O in MoO2Cl2, bonded to Mo", "atoms_like_it_with_itself": 2, "bond_lengths_ang": {"Mo": [1.7]}, "hydrogen_bonds": ["accepted from O, 1.91 Å from the H"], "height_over_the_clean_face's_outermost_heavy_atom_ang": 2.4, "rerun": "So r²SCAN and HSE06 were run again from r²SCAN's own ground state, which stops sooner, with less of that transfer, and those are the values here. Where a transfer is real, the first value may be the better one. PBEsol's correction for the images takes the new dipole too. At first r²SCAN gave 534.07 eV.", "doubt": "Its energy was slow to settle, probably as electrons drifted into a level that the hole pulls down. So every functional's value may include some or all of that transfer, and a measured line may be split, or lie higher. ", "binding_energy_eV": {"r²SCAN": 534.3, "HSE06": 534.35, "PBEsol": 534.33}, "shifts": [{"from": "the substrate's own line", "eV": {"r²SCAN": 2.07, "HSE06": 2.27, "PBEsol": 1.97}, "initial-state_part_in_r²SCAN_eV": 3.2, "final-state_part_in_r²SCAN_eV": -1.13}, {"from": "free MoO2Cl2's O bonded to Mo", "eV": {"r²SCAN": -4.1, "HSE06": -4.09, "PBEsol": -4.14}, "initial-state_part_in_r²SCAN_eV": -2.8, "final-state_part_in_r²SCAN_eV": -1.3}], "in_r²SCAN": {"bader_charge_without_and_with_the_hole_e": [-0.83, -0.55], "species'_gain_of_bader_electrons_with_the_hole": 0.26, "correction_for_the_hole's_images_already_included_eV": 3.53}}, {"line": "O 1s", "atom": "O4", "which_is": "surface O bonded to H and 2 Mg, and to Mo of the species", "atoms_like_it_with_itself": 1, "bond_lengths_ang": {"H": [0.98], "Mg": [2.34, 2.34], "species Mo": [2.09]}, "hydrogen_bonds": ["donated to O, 2.05 Å from the H", "donated to O, 2.08 Å from the H"], "height_over_the_clean_face's_outermost_heavy_atom_ang": 0.5, "binding_energy_eV": {"r²SCAN": 534.64, "HSE06": 534.58, "PBEsol": 534.6}, "shifts": [{"from": "the substrate's own line", "eV": {"r²SCAN": 2.41, "HSE06": 2.49, "PBEsol": 2.24}, "initial-state_part_in_r²SCAN_eV": 2.63, "final-state_part_in_r²SCAN_eV": -0.22}], "in_r²SCAN": {"bader_charge_without_and_with_the_hole_e": [-1.36, -0.89], "correction_for_the_hole's_images_already_included_eV": 3.39}}], "agreement_of_the_functionals": {"shifts_whose_sign_they_agree_on": 5, "shifts_whose_sign_they_disagree_on": 0, "their_mean_span": "0.18 eV, or 5% of the shifts' mean size"}, "clean_face's_top_atoms'_binding_energies_in_r²SCAN_eV": ["O bonded to H and 3 Mg, 0.0 Å deep: 534.41", "O bonded to 6 Mg, 2.3 Å deep: 532.23"], "structure": {"about": "In Å, with z along the outward normal. The atoms with lines are numbered, and the rest of the species and the slab's nearest atoms follow.", "cell_ang": [[10.276, 0.0, 0.0], [-5.138, 8.899, 0.0], [0.0, 0.0, 23.0]], "atoms": ["Mo1 0.00 0.00 0.00", "Cl2 -0.05 0.07 2.31", "O3 -0.73 -1.52 -0.17", "O4 -0.27 0.46 -2.02", "O 1.68 -0.13 -0.17", "Cl -1.20 2.09 0.22", "H -0.74 1.32 -1.99", "H 2.37 -1.14 -1.65", "H -0.19 -2.62 -1.65", "Mg 0.77 1.77 -3.66", "Mg -1.91 0.23 -3.66", "H -2.58 -1.28 -1.62", "H 2.40 1.60 -1.62", "H -0.15 3.30 -1.63", "H -2.76 1.78 -1.63", "Mg 0.74 -1.28 -3.68", "O 2.39 -1.22 -2.60", "O -0.14 -2.68 -2.60", "O -0.15 3.19 -2.59", "O -2.69 1.73 -2.59", "O 2.42 1.72 -2.57", "O -2.70 -1.23 -2.57", "O -0.98 1.71 -4.80", "O -0.98 -1.21 -4.82", "O 1.54 0.25 -4.82", "H -2.72 4.71 -1.62", "Mg -1.87 3.23 -3.63"]}, "run_times": ["the ground state of a slab in VASP, in PBEsol and then r²SCAN and then HSE06, with its answer to a field (113 atoms): 645 s on 16 vCPUs (AMD EPYC).", "a core hole of a slab in VASP, in PBEsol and then r²SCAN and then HSE06, 4 runs (113 atoms): 269 to 614 s each on 16 vCPUs (Intel Xeon).", "a core hole of a slab in VASP, in r²SCAN and then HSE06, 3 runs (113 atoms): 400 to 775 s each on 16 vCPUs (AMD EPYC, Intel Xeon)."]}